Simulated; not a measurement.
{"formula": "RbAg3GeS4", "space_group": "P2_1/m", "property": "band gap", "method": {"name": "HSE06, without phonons or spin–orbit coupling, but for the values that name the coupling", "program": "dft", "known_error": "In our tests on 80 compounds of Cu or Ag, HSE06 missed the measured gap by 0.35 eV on average, and was usually too narrow."}, "notes": ["HSE06's band edges were sought on its k-mesh, at points where the ground state's bands lie at or near their edges, and where its own levels pointed to a narrower gap. So a place that symmetry doesn't fix is usually taken from those bands, and is only rough.", "Coordinates of k are in the reciprocal axes of the conventional cell."], "structure": {"cell": {"a": 6.309, "b": 7.274, "c": 9.978, "beta": 105.23}, "sites": [["Rb", "2e", 0.1567, 0.25, 0.3528], ["Ag", "2e", 0.5692, 0.25, 0.6966], ["Ag", "4f", 0.3084, 0.5493, 0.0442], ["Ge", "2e", 0.129, 0.25, 0.7758], ["S", "2e", 0.0414, 0.25, 0.982], ["S", "2e", 0.8609, 0.25, 0.5858], ["S", "4f", 0.3318, -0.0027, 0.7737]], "relaxed_in": "r²SCAN+rVV10", "starting_structure": "a calculated one from the Open Quantum Materials Database"}, "values": {"band_gap_eV": 2.27, "gap_type": "indirect", "valence_top_at": "near k = (0.32, 0, −0.34)", "conduction_bottom_at": "Γ", "least_direct_gap_eV": 2.31, "least_direct_gap_at": "Γ", "band_gap_with_spin_orbit_eV": 2.26}, "ground_state": {"method": "r²SCAN+rVV10", "program": "dft", "energy_above_hull_meV_per_atom": 52, "band_gap_eV": 1.59, "magnetic_order": "none"}, "notes_on_the_results": {"notes": ["The gap with spin–orbit coupling is HSE06's, less the 0.01 eV that the coupling takes from the gap in r²SCAN on this structure."]}, "run_times": {"this_property": ["HSE06 single point with band energies (18 atoms, 24 k-points, bands at 3 k-points): 39 s on 16 vCPUs (Intel Xeon).", "r²SCAN single point (18 atoms, 24 k-points): 17 s on 4 vCPUs (Intel Xeon).", "r²SCAN single point (18 atoms, 90 k-points): 11 s on 16 vCPUs (Intel Xeon).", "r²SCAN single point with band energies (18 atoms, 24 k-points, bands at 81 k-points): 19 s on 16 vCPUs (Intel Xeon).", "r²SCAN single point with band energies (18 atoms, 24 k-points, bands at 16 k-points): 24 s on 4 vCPUs (Intel Xeon).", "r²SCAN+SOC single point with band energies (18 atoms, 24 k-points, with a search for the band edges over many further k-points): 39 s on 16 vCPUs (Intel Xeon).", "Together these used 32 vCPU-minutes.", "Of these, the runs added for a study of the band edges with spin–orbit coupling (methods run: r²SCAN, r²SCAN+SOC) used 21 vCPU-minutes.", "A calculation may also rest on runs that weren't added for it."]}}